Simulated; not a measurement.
{"formula": "V4NiPt5", "space_group": "P4/mmm", "property": "magnetic moments under pressure", "method": {"name": "r²SCAN, from cells of slightly less and more volume with the shape and atoms relaxed, at 0 K", "program": "dft", "known_error": "In our tests of r²SCAN on three strongly magnetic metals, the net moment's fall with pressure was within 12% of the measured one in two of them, but three times too small in YFe₂, and in 29 crystals whose d ln m/d ln V was 1 or more, another meta-GGA found no magnetic order in half, and typically differed by a factor of two in the rest."}, "notes": ["The values leave out spin–orbit coupling.", "The remaining notes are on the crystal's structure and ground state.", "r²SCAN can give a metal moments that are too large, or that the real one lacks, and can choose the wrong order."], "structure": {"cell": {"a": 2.704, "c": 19.044}, "sites": [["V", "2g", 0, 0, 0.195], ["V", "2g", 0, 0, 0.3982], ["Ni", "1a", 0, 0, 0], ["Pt", "1d", 0.5, 0.5, 0.5], ["Pt", "2h", 0.5, 0.5, 0.0969], ["Pt", "2h", 0.5, 0.5, 0.2966]], "relaxed_in": "r²SCAN", "starting_structure": "a calculated one from the Alexandria database"}, "values": {"log_moment_slope_with_log_volume": 5.97, "hydrostatic_bulk_modulus_GPa": 223}, "ground_state": {"method": "r²SCAN", "program": "dft", "energy_above_hull_meV_per_atom": 65, "magnetic_order": "ferrimagnetic"}, "notes_on_the_results": {"notes": ["With 2% less and more volume (steps of 0.02 in ln V), and the shape and atoms relaxed, in the same magnetic order, the pressure changes by +4.74 and −4.19 GPa, which is a bulk modulus of 223 GPa. Each 1% of volume changes a by 0.35% and c by 0.31%.", "The integral of the spin density's size, which is 0.49 μB per atom, changes by −11.49% when squeezed and by +12.38% when stretched, so d ln m/d ln V is 5.97. The net moment changes by −0.031 and +0.032 μB per formula unit."]}, "run_times": {"this_property": ["r²SCAN relaxation in a fixed cell, 5 runs (20 atoms, 324 k-points, spin-polarised): from 49 s to 63 s (both of those: 3 steps) on 16 vCPUs, summing to 4.6 min."]}}